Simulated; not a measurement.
{"formula": "Tm3Sb", "space_group": "P4_2/n", "property": "plasma frequency and Fermi velocity", "method": {"name": "r²SCAN+rVV10", "program": "Our DFT code and BoltzTraP2 26.3.1", "known_error": "In our tests on 28 metals, its plasma frequencies missed the measured ones by 13% in the median and were mostly too high, most of all in the magnets Fe and FeSn, at 1.7 and 2.6 times the measured."}, "notes": ["BoltzTraP2 interpolated the bands from 651 irreducible k-points. The sums over the Fermi surface are at 300 K, without spin–orbit coupling. The plasma frequency is Drude's, unscreened. All electrons are taken to have one mean free path λ, which isn't calculated. Correlations that make electrons heavier are left out.", "These are the figures of the magnetic order that is given, and can change much with that order.", "The remaining notes are on the crystal's structure and ground state.", "Tm is calculated as trivalent, with its 4f electrons held in the core, so their moment and levels are left out. Its PAW file is pslibrary's, regenerated with an added f projector that was set by agreement with VASP.", "The ground state's values with spin–orbit coupling are our DFT code's without it, plus the changes that VASP finds in r²SCAN, since our DFT code can't add it with our PAW files that hold 4f electrons in the core."], "caution": "The crystal's structure or ground state is in some doubt; see the notes after the results.", "values": {"plasma_frequency_eV": 1.44, "rms_fermi_velocity_1e5_m_per_s": 1.71, "resistivity_times_mean_free_path_1e-16_ohm_m2": 44.6, "lowest_plasma_frequency_eV": 1.15, "highest_plasma_frequency_eV": 1.89, "resistivity_times_mean_free_path_along_best_axis_1e-16_ohm_m2": 28.2, "resistivity_times_mean_free_path_along_worst_axis_1e-16_ohm_m2": 62.8, "spin_polarisation_of_current_percent": -35}, "structure": {"origin_choice": 2, "cell": {"a": 12.103, "c": 6.058}, "sites": [["Tm", "8g", 0.0343, 0.5731, 0.2345], ["Tm", "8g", 0.1046, 0.2199, 0.0376], ["Tm", "8g", 0.1413, 0.6661, 0.7127], ["Sb", "8g", 0.0504, 0.2084, 0.5419]], "relaxed_in": "r²SCAN+rVV10", "starting_structure": "a measured one from the Crystallography Open Database"}, "ground_state": {"method": "r²SCAN+rVV10", "program": "our DFT code", "energy_above_hull_meV_per_atom": null, "magnetic_order_without_4f_moments": "ferromagnetic", "kind_of_order_is_decided_in_this_method": false}, "notes_on_the_results": {"notes": ["The plasma frequency is 1.15 eV in the ab plane and 1.89 along c, with a root mean square of 1.44.", "The resistivity times λ is 62.8 × 10⁻¹⁶ Ω m² in the ab plane and 28.2 along c, with a harmonic mean of 44.6.", "The mean plasma frequency is 0.82 eV for the majority spin and 1.18 eV for the minority spin, which add in squares. In these sums the two spins have 0.34 and 0.41 states per eV and atom, with root-mean-square velocities of 1.45 and 1.90 × 10⁵ m/s. With one relaxation time, the current's spin polarisation is 35%, in favour of the minority spin.", "The remaining notes are on the crystal's structure and ground state.", "The magnetic order is undecided, since a rougher run with opposed spins, which are slight within the atomic spheres, ended near or below parallel spins and wasn't followed up. DFT often gives a metal weak moments, outside its 4f shells, that the real one lacks, so this one's may not be real. In the real crystal, ordered 4f spins can induce such weak moments, and set their order.", "Its lanthanide's own metal may have a lower magnetic order or stacking than we have counted, which could raise the energy above the hull slightly."]}, "run_times": {"this_property": ["Our DFT code, r²SCAN+rVV10 single point with band energies, 10 runs (32 atoms, 108 k-points, spin-polarised): from 2.5 min (bands at 18 k-points) to 7.7 min (bands at 320 k-points) on 16 vCPUs, summing to 54 min.", "BoltzTraP2, band interpolation and Boltzmann transport, 5 runs (32 atoms, 42 bands): from 4 s (18 irreducible k-points) to 11 s (651 irreducible k-points) on 4 vCPUs (AMD EPYC), summing to 30 s.", "Together these used 15 vCPU-hours."]}}